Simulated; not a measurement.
{"material": "amorphous C₆₀H₄₀ at 1.812 g/cm³", "nominal_atomic_percent": {"C": 60.0, "H": 40.0}, "how_its_cells_were_made": "Learned potentials (NEPs) cooled 6 melts of about 140 atoms (starting temperature 4000 K) at 8.8 to 140 K/ps, at the stated density. Of several coolings of each, the amorphous one of lowest energy was annealed by the learned potential PET-MAD. The amorphous ones were 6 from NEP89. VASP, in r²SCAN+rVV10 without spin, then relaxed each glass's atoms at 0 K. Springs hindered gas molecules from forming while it was hot. The density is an input. So fast a quench leaves far more dangling bonds than a real film has, and the composition may really crystallise or unmix.", "remarks": ["Some of these results are doubtful; see the notes after them."], "cells": 6, "density": {"method": "It's an input.", "g_per_cm3": 1.81}, "pressure": {"method": "The static pressure at that density, in r²SCAN+rVV10 by our DFT code.", "known_error": "It was within 1.5 GPa of VASP's in 19 films. It depends on the quench, and isn't a prediction of a deposited film's stress.", "gpa": 5.6}, "thermal_conductivity": {"method": "Calculated by the harmonic theory of Allen and Feldman, in r²SCAN+rVV10 without spin, by our plane-wave PAW DFT code. That relaxed each cell's atoms again at its volume, to 0.003 eV/Å, and found its force constants by perturbation theory, at 500 eV and the k-point (¼, ¼, ¼). They were interpolated to 4×4×4 wavevectors. The long-ranged forces of the Born charges are left out in every cell, where the filled and empty levels at that k-point, which may be a defect's, lie within 0.5 eV, and the levels there are smeared by 0.05 eV. A mode's diffusivity sums its couplings to the others by the heat flux, and we gave that sum's delta function a Gaussian's standard deviation of 2.5 to 2.6 meV, which is four spacings of the lower half of the modes. The modes have Bose–Einstein statistics, and the structure is frozen at every temperature. Anharmonicity, the long free paths of sound waves, any electrons' heat and a film's interfaces are left out.", "known_error": "It failed its check, and can read far too low. For 17 films of silicon nitride, silicon and carbon at room temperature, it gave a median 0.7 of the measured value, and 0.4 to 1.0 for eight in ten. It told them apart no better than one constant does. Hydrogenated silicon came out at a third of the measured value, and a bulk diamond-like carbon at under a tenth. Three carbon films read 0.8 to 1.5 at room temperature, and 0.4 to 0.9 at 100 K.", "numerical_tests": "In tests on ten networks' cells, more k-points moved the value at 300 K by 1% or less, and the Born charges' forces by up to 3%. Twice the atoms raised silicon's by 11%. VASP's force constants, with our own sum, agreed within about 1% in one cell.", "cautions": ["Some of these results are doubtful; see the notes after them."], "at_300_k_w_per_m_k": 1.0, "its_standard_error_over_the_cells": 0.03, "by_cell_at_300_k_w_per_m_k": {"1": 1.09, "2": 1.05, "3": 1.05, "4": 0.984, "5": 0.952, "6": 0.882}, "thermal_diffusivity_at_300_k_mm2_per_s": 0.557, "by_temperature_w_per_m_k": {"100 K": 0.362, "150 K": 0.563, "200 K": 0.736, "250 K": 0.881, "300 K": 1.0, "400 K": 1.19, "500 K": 1.31, "600 K": 1.4}, "notes_on_the_results": {"cautions": ["In cell 3, halving or doubling the Gaussian changes the value at 100 K by 12%."]}}, "minimum_thermal_conductivity": {"method": "Cahill and Pohl's formula, for comparison, with the speeds of sound from Voigt's averages of VASP's r²SCAN+rVV10 elastic constants. For those a learned potential proposed how the ions follow a strain.", "known_error": "For 17 films, the value at 300 K was a median 0.75 of the measured one, and 0.55 to 1.5 for eight in ten. It told them apart no better than one constant does.", "longitudinal_and_transverse_speeds_km_per_s": [9.2, 4.99], "at_300_k_w_per_m_k": 1.8, "at_high_temperature_w_per_m_k": 2.9}, "thermodynamics": {"method": "Our harmonic sums over the same r²SCAN+rVV10 modes of our DFT code, at constant volume.", "known_error": "They weren't checked against measurements. They leave out anharmonicity, expansion, the glass transition and the configurational entropy.", "heat_capacity_j_per_g_k": {"100 K": 0.234, "150 K": 0.418, "200 K": 0.607, "250 K": 0.8, "300 K": 0.993, "400 K": 1.36, "500 K": 1.66, "600 K": 1.91}, "vibrational_entropy_at_300_k_j_per_k_and_mole_of_atoms": 5.5, "zero_point_energy_mev_per_atom": 224.0}, "vibrations": {"method": "Our sums over the same harmonic r²SCAN+rVV10 modes and Allen–Feldman diffusivities of our DFT code, with the cells pooled. A participation ratio is 1 where all atoms share a mode's energy equally.", "known_error": "They weren't checked against measurements. In four cells of various glasses, VASP's wavenumbers agreed within about 5 cm⁻¹ (root mean square). So small a cell describes the lowest band poorly, and overstates a localised mode's participation ratio.", "columns": ["per cent of the modes", "their mean diffusivity in mm²/s", "per cent of the conductivity at 300 K", "their mean participation ratio at Γ"], "by_wavenumber_per_cm": {"0 to 200": [5.2, 1.003, 30.0, 0.29], "200 to 400": [10.3, 0.631, 32.7, 0.34], "400 to 600": [10.0, 0.529, 20.0, 0.38], "600 to 800": [9.9, 0.424, 10.7, 0.33], "800 to 1000": [11.1, 0.234, 4.0, 0.25], "1000 to 1200": [10.4, 0.178, 1.6, 0.25], "1200 to 1400": [15.4, 0.121, 0.9, 0.2], "1400 to 1600": [11.6, 0.065, 0.2, 0.13], "1600 to 1800": [2.6, 0.024, 0.0, 0.06], "2600 to 2800": [0.1, 0.0, 0.0, 0.01], "2800 to 3000": [1.3, 0.002, 0.0, 0.01], "3000 to 3200": [8.8, 0.003, 0.0, 0.01], "3200 to 3400": [3.1, 0.001, 0.0, 0.01]}}, "notes_on_the_results": {"remarks": ["The cells together hold free molecules, which a real film might lose: 1 C2H6."]}, "run_times": ["r²SCAN+rVV10 relaxation, perturbation theory and Allen–Feldman sums in our DFT code, 6 runs (140 atoms): 575 to 664 s each on 16 vCPUs (AMD EPYC)."]}